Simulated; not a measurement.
{"formula": "Nd3GaO6", "space_group": "Cmc2_1", "property": "elastic stiffness", "method": {"name": "r²SCAN, from the stresses under strains of about 1% with the atoms relaxed, at 0 K", "program": "our DFT code", "known_error": "In our tests of r²SCAN on semiconductors and insulators without moments, the bulk modulus was typically 6% from the measured one (167 crystals), and the shear modulus 4%, mostly too high (57)."}, "notes": ["The constants are the independent ones, in Voigt's notation, with x along a and y in the plane of a and b.", "The first three moduli are a polycrystal's, as Hill's means of Reuss's and Voigt's bounds, and they give the sound speeds and the Debye temperature. The hydrostatic bulk modulus is a single crystal's, in the limit of zero pressure. The minimum conductivity is Cahill's estimate of what vibrations alone would carry in the same solid fully disordered, at high temperature, and isn't the crystal's.", "An elastically stable crystal can still have unstable vibrations.", "With 4f held in the core, any softening from those electrons' order or their response to a strain is left out. In our tests on 19 such crystals of trivalent lanthanides, eight of them elements, the bulk modulus was typically 4% from the measured one.", "The remaining notes are on the crystal's structure and ground state.", "Nd is calculated as trivalent, with its 4f electrons held in the core, so their moment and levels are left out. Its PAW file is pslibrary's, regenerated with an added f projector that was set by agreement with VASP.", "The gap in r²SCAN is usually too narrow, but the 4f levels that are left out, above all Pr's and Tb's, can really lie inside a wide gap, and make the real one narrower still."], "values": {"bulk_modulus_GPa": 137, "shear_modulus_GPa": 56.2, "young_modulus_GPa": 148, "poisson_ratio": 0.32, "elastically_stable": true, "elastic_constants_GPa": {"C11": 224, "C12": 81.8, "C13": 92.9, "C22": 217, "C23": 93.1, "C33": 262, "C44": 53.6, "C55": 45.4, "C66": 43.9}, "density_g_per_cm3": 6.65, "hydrostatic_bulk_modulus_GPa": 136, "bulk_modulus_bounds_GPa": [136, 138], "shear_modulus_bounds_GPa": [54.8, 57.6], "universal_anisotropy_index": 0.26, "bulk_over_shear_modulus": 2.44, "young_moduli_along_x_y_z_GPa": [178, 172, 205], "linear_compressibilities_along_x_y_z_per_TPa": [2.66, 2.8, 1.88], "longitudinal_sound_speed_km_per_s": 5.65, "transverse_sound_speed_km_per_s": 2.91, "mean_sound_speed_km_per_s": 3.26, "debye_temperature_K": 394, "minimum_lattice_thermal_conductivity_W_per_m_K": 1.1}, "structure": {"cell": {"a": 9.224, "b": 11.56, "c": 5.605}, "sites": [["Nd", "4a", 0, 0.1041, 0], ["Nd", "8b", 0.1927, 0.3938, 0.0438], ["Ga", "4a", 0, 0.3081, 0.5778], ["O", "4a", 0, 0.285, 0.2524], ["O", "4a", 0, 0.4577, 0.7074], ["O", "8b", 0.1537, 0.2398, 0.7441], ["O", "8b", 0.1594, 0.0131, 0.2738]], "relaxed_in": "r²SCAN", "starting_structure": "a measured one from the Crystallography Open Database"}, "ground_state": {"method": "r²SCAN", "program": "our DFT code", "energy_above_hull_meV_per_atom": 0, "magnetic_order_without_4f_moments": "none"}, "run_times": {"this_property": ["Our DFT code, r²SCAN relaxation in a fixed cell for the elastic constants, 7 runs (20 atoms, 75 k-points): from 37 s (2 steps) to 3.0 min (5 steps) on 4 vCPUs, summing to 10 min."]}}